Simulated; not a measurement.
{"formula": "BaFe2OS2", "space_group": "Pmmn", "property": "infrared spectrum", "method": {"name": "r²SCAN, from the harmonic vibrations at Γ and the Born charges, with those charges from Berry phases, and with the electronic permittivity in HSE06", "program": "dft", "known_error": "In our tests of r²SCAN on 200 measured infrared and Raman lines of 41 crystals, half of the frequencies were within 1.6% and nine in ten within 7%, soft ones worst, but no intensity was compared with a measurement; none of those tests was on a magnet."}, "notes": ["In our tests HSE06's electronic permittivity was 5% below the measured one in MnO, and 7 to 25% below PBEsol+U's in four oxides.", "By symmetry, the optical modes are 6Ag + 2B1g + 4B2g + 6B3g, seen in Raman spectra alone; 5B1u + 5B2u + 3B3u, seen in infrared spectra alone; and 2Au, seen in neither.", "Only a few kinds of bond are examined in naming a mode's motion, so it may also stretch others.", "The magnetic order has less symmetry than the atoms, and the modes are averaged over its domains, so any splitting that it causes is left out.", "The lines are at their harmonic, transverse frequencies. Stability away from Γ wasn't calculated. Intensities are areas, averaged over directions and for a mole of the formula as it's written. A relative one has the largest as 100, and is null where symmetry forbids the line. Brackets give the direction of the field that is absorbed. Only the main shares of the kinetic energy are given.", "The remaining notes are on the crystal's structure and ground state.", "r²SCAN can choose the wrong magnetic order, or give one to a crystal that really has none.", "r²SCAN puts the magnetic metals Cr, Fe and Co too low in energy beside many of their compounds, so this crystal's energy above the hull may be too high."], "caution": "The crystal's structure or ground state is in some doubt; see the notes after the results.", "structure": {"origin_choice": 2, "cell": {"a": 3.956, "b": 9.447, "c": 6.528}, "sites": [["Ba", "2a", 0.25, 0.25, 0.011], ["Fe", "4e", 0.25, 0.5729, 0.3872], ["O", "2b", 0.25, 0.75, 0.2607], ["S", "4e", 0.25, 0.5405, 0.7374]], "relaxed_in": "r²SCAN", "starting_structure": "a calculated one from the Materials Project"}, "values": {"infrared_active_lines": 13, "strongest_line_cm-1": 590, "its_intensity_km_per_mol": 1400, "total_intensity_km_per_mol": 3292, "highest_polar_longitudinal_frequency_cm-1": 690, "lines": [{"frequency_cm-1": 69, "symmetry": "Ag", "relative_intensity": null, "raman_active": true, "kinetic_energy": "Ba 85%"}, {"frequency_cm-1": 81, "symmetry": "B2g", "relative_intensity": null, "raman_active": true, "kinetic_energy": "Ba 97%"}, {"frequency_cm-1": 85, "symmetry": "Au", "relative_intensity": null, "raman_active": false, "kinetic_energy": "Fe 70%, S 30%", "motion": "turns Fe₂O groups"}, {"frequency_cm-1": 92, "symmetry": "B2u (∥ b)", "relative_intensity": 0, "raman_active": false, "kinetic_energy": "Fe 56%, S 31%"}, {"frequency_cm-1": 96, "symmetry": "B3g", "relative_intensity": null, "raman_active": true, "kinetic_energy": "Fe 51%, Ba 30%"}, {"frequency_cm-1": 108, "symmetry": "B3u (∥ a)", "relative_intensity": 2, "raman_active": false, "kinetic_energy": "Ba 56%, Fe 34%"}, {"frequency_cm-1": 109, "symmetry": "B3g", "relative_intensity": null, "raman_active": true, "kinetic_energy": "Ba 70%, Fe 21%"}, {"frequency_cm-1": 109, "symmetry": "B1u (∥ c)", "relative_intensity": 17, "raman_active": false, "kinetic_energy": "Ba 52%, Fe 29%, S 18%"}, {"frequency_cm-1": 110, "symmetry": "B2u (∥ b)", "relative_intensity": 2, "raman_active": false, "kinetic_energy": "Ba 44%, Fe 38%"}, {"frequency_cm-1": 129, "symmetry": "B2g", "relative_intensity": null, "raman_active": true, "kinetic_energy": "Fe 64%, S 30%", "motion": "shifts Fe₂O groups"}, {"frequency_cm-1": 140, "symmetry": "Ag", "relative_intensity": null, "raman_active": true, "kinetic_energy": "Fe 68%, S 30%", "motion": "shifts Fe₂O groups"}, {"frequency_cm-1": 143, "symmetry": "B1g", "relative_intensity": null, "raman_active": true, "kinetic_energy": "Fe 71%, S 29%", "motion": "turns Fe₂O groups"}, {"frequency_cm-1": 164, "symmetry": "B1u (∥ c)", "relative_intensity": 8, "raman_active": false, "kinetic_energy": "Fe 53%, S 25%, O 17%", "motion": "bends Fe₂O groups"}, {"frequency_cm-1": 168, "symmetry": "B3g", "relative_intensity": null, "raman_active": true, "kinetic_energy": "Fe 74%, S 22%", "motion": "turns Fe₂O groups"}, {"frequency_cm-1": 188, "symmetry": "Ag", "relative_intensity": null, "raman_active": true, "kinetic_energy": "Fe 52%, O 24%", "motion": "bends Fe₂O groups"}, {"frequency_cm-1": 213, "symmetry": "B3g", "relative_intensity": null, "raman_active": true, "kinetic_energy": "S 70%, Fe 30%", "motion": "stretches Fe–S"}, {"frequency_cm-1": 225, "symmetry": "Ag", "relative_intensity": null, "raman_active": true, "kinetic_energy": "S 73%, Fe 27%", "motion": "stretches Fe–S"}, {"frequency_cm-1": 237, "symmetry": "B2u (∥ b)", "relative_intensity": 10, "raman_active": false, "kinetic_energy": "S 75%, Fe 22%"}, {"frequency_cm-1": 240, "symmetry": "B1u (∥ c)", "relative_intensity": 7, "raman_active": false, "kinetic_energy": "S 72%, O 18%"}, {"frequency_cm-1": 255, "symmetry": "B3u (∥ a)", "relative_intensity": 34, "raman_active": false, "kinetic_energy": "O 79%", "motion": "turns Fe₂O groups"}, {"frequency_cm-1": 266, "symmetry": "B2g", "relative_intensity": null, "raman_active": true, "kinetic_energy": "O 81%, Fe 15%", "motion": "turns Fe₂O groups"}, {"frequency_cm-1": 266, "symmetry": "Au", "relative_intensity": null, "raman_active": false, "kinetic_energy": "S 70%, Fe 30%", "motion": "stretches Fe–S"}, {"frequency_cm-1": 272, "symmetry": "B3u (∥ a)", "relative_intensity": 6, "raman_active": false, "kinetic_energy": "S 64%, Fe 20%, O 16%", "motion": "stretches Fe–S"}, {"frequency_cm-1": 276, "symmetry": "B1g", "relative_intensity": null, "raman_active": true, "kinetic_energy": "S 71%, Fe 29%", "motion": "stretches Fe–S"}, {"frequency_cm-1": 280, "symmetry": "B2g", "relative_intensity": null, "raman_active": true, "kinetic_energy": "S 68%, Fe 20%", "motion": "stretches Fe–S"}, {"frequency_cm-1": 305, "symmetry": "B2u (∥ b)", "relative_intensity": 0, "raman_active": false, "kinetic_energy": "S 60%, Fe 40%", "motion": "stretches Fe–S"}, {"frequency_cm-1": 309, "symmetry": "B1u (∥ c)", "relative_intensity": 9, "raman_active": false, "kinetic_energy": "S 63%, Fe 33%", "motion": "stretches Fe–S"}, {"frequency_cm-1": 315, "symmetry": "B3g", "relative_intensity": null, "raman_active": true, "kinetic_energy": "S 87%", "motion": "stretches Fe–S"}, {"frequency_cm-1": 326, "symmetry": "Ag", "relative_intensity": null, "raman_active": true, "kinetic_energy": "S 84%", "motion": "stretches Fe–S"}, {"frequency_cm-1": 397, "symmetry": "B1u (∥ c)", "relative_intensity": 39, "raman_active": false, "kinetic_energy": "O 56%, Fe 41%", "motion": "stretches Fe–O symmetrically"}, {"frequency_cm-1": 407, "symmetry": "Ag", "relative_intensity": null, "raman_active": true, "kinetic_energy": "O 68%, Fe 31%", "motion": "stretches Fe–O symmetrically"}, {"frequency_cm-1": 590, "symmetry": "B2u (∥ b)", "relative_intensity": 100, "raman_active": false, "kinetic_energy": "O 89%", "motion": "stretches Fe–O antisymmetrically"}, {"frequency_cm-1": 655, "symmetry": "B3g", "relative_intensity": null, "raman_active": true, "kinetic_energy": "O 88%", "motion": "stretches Fe–O antisymmetrically"}]}, "ground_state": {"method": "r²SCAN", "program": "dft", "energy_above_hull_meV_per_atom": 16, "magnetic_order": "antiferromagnetic"}, "notes_on_the_results": {"notes": ["The Born charges, as means over directions and each element's atoms, are 3.32 for Ba, 1.69 for Fe, −3.22 for O and −1.73 for S. A line's dipole needn't follow from the mean Born charges, since their principal values run from 2.42 to 4.84 for Ba, from 0.82 to 2.72 for Fe, from −4.49 to −2.01 for O and from −2.15 to −1.18 for S.", "The remaining notes are on the crystal's structure and ground state.", "In its magnetic order, a distortion strains the crystal by up to 0.8% and shifts atoms by up to 0.04 Å, which is averaged out in the structure that is given.", "Without a U, the gap in r²SCAN of a compound with moments on an open d shell can be several times too narrow."]}, "run_times": {"this_property": ["r²SCAN finite-difference Γ-point phonons with their ground state (24 atoms, 80 k-points, spin-polarised): 97 min on 16 vCPUs (AMD EPYC).", "r²SCAN single point with Berry-phase polarisation, 21 runs (24 atoms, 120 k-points, spin-polarised): 3.4 to 14 min each on 16 vCPUs (AMD EPYC), summing to 3.4 h.", "HSE06 single point (24 atoms, 24 k-points, spin-polarised): 96 s on 16 vCPUs (AMD EPYC).", "HSE06 DFPT permittivity and Born charges with their ground state (24 atoms, 24 k-points, spin-polarised): 4.3 h on 32 vCPUs (AMD EPYC).", "Together these used 217 vCPU-hours."]}}